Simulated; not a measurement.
{"formula": "Nb4GaSiC2", "space_group": "P-6m2", "property": "relaxed structure and formation energy", "method": {"name": "r²SCAN", "program": "dft", "known_error": "On alloys and other crystals with few anions or none in our tests, it missed measured formation enthalpies by 0.05 eV per atom and volumes by 1.5% on average. Its competing phases and elements may have used any of our builds. Put on one zero, their energies agreed within 0.13 meV per atom in nine of ten, but about one magnetic run in fifty ended in another state."}, "notes": ["A learned potential took the relaxation's first steps, and DFT finished it. No distortion of lower symmetry was looked for, except any that an order of spins or orbitals brings, so the crystal may be unstable against one.", "In our tests the cohesive energies of 22 transition metals missed by 0.4 eV per atom on average, and a compound carries its elements' errors in proportion.", "The states at the Fermi level are averaged over about 0.1 eV.", "A label such as Nb1 counts that element's sites, in the structure's order.", "Our list of phases has no other structure of this formula, so none was compared."], "structure": {"cell": {"a": 3.188, "c": 12.894}, "sites": [["Nb", "2g", 0, 0, 0.352], ["Nb", "2h", "1/3", "2/3", 0.165], ["Ga", "1a", 0, 0, 0], ["Si", "1d", "1/3", "2/3", 0.5], ["C", "2i", "2/3", "1/3", 0.2569]], "relaxed_in": "r²SCAN", "before_relaxation": {"source": "a calculated one from the Open Quantum Materials Database", "space_group": "P-6m2", "cell": {"a": 3.191, "c": 13.045}, "sites": [["Nb", "2g", 0, 0, 0.3518], ["Nb", "2h", "1/3", "2/3", 0.165], ["Ga", "1a", 0, 0, 0], ["Si", "1d", "1/3", "2/3", 0.5], ["C", "2i", "2/3", "1/3", 0.257]]}}, "values": {"formation_energy_eV_per_atom": -0.604, "energy_above_hull_meV_per_atom": 54, "cohesive_energy_eV_per_atom": 6.66, "band_gap_eV": 0.0, "states_at_fermi_level_per_eV_per_atom": 0.32, "unenhanced_sommerfeld_coefficient_mJ_per_K2_per_mol_of_atoms": 0.75, "density_g_per_cm3": 7.22, "volume_Å3_per_atom": 14.19, "magnetic_order": "none", "dimensions_of_bonding": 3, "is_polar": false, "nearest_neighbours_Å": {"Nb–C": 2.19, "Nb–Si": 2.65, "Nb–Ga": 2.81}, "neighbours": {"Nb1": "3 C at 2.21 Å, 3 Si at 2.65 Å and 9 Nb (3 at 3.03 and 6 at 3.19 Å)", "Nb2": "3 C at 2.19 Å, 3 Ga at 2.81 Å and 9 Nb (3 at 3.03 and 6 at 3.19 Å)", "Ga": "6 Nb at 2.81 Å and 6 Ga at 3.19 Å [anticuboctahedron]", "Si": "6 Nb at 2.65 Å [trigonal prism]", "C": "6 Nb (3 at 2.19 and 3 at 2.21 Å) [CNb₆ octahedron, angles 87 to 93°]"}, "shortest_distances_of_other_pairs_Å": {"Si–Si": 3.19}, "lowest_mixture_of_other_formulas": [{"formula": "Nb4GaC3", "space_group": "P6_3/mmc", "share_of_atoms": 0.586, "formation_energy_eV_per_atom": -0.659, "structure_is_by_analogy": true}, {"formula": "Nb10Si6C", "space_group": "P-31m", "share_of_atoms": 0.322, "formation_energy_eV_per_atom": -0.747, "structure_is_by_analogy": true}, {"formula": "NbGa3", "space_group": "I4/mmm", "share_of_atoms": 0.069, "formation_energy_eV_per_atom": -0.348, "structure_is_from": "the Materials Project"}, {"formula": "SiC", "space_group": "P6_3mc", "share_of_atoms": 0.022, "formation_energy_eV_per_atom": -0.3, "structure_is_from": "our own calculations"}], "energy_above_that_mixture_meV_per_atom": 54}, "notes_on_the_results": {"notes": ["The hull is built from a list of measured and predicted phases of these elements, in the same method. Most of those were relaxed by a learned potential and then loosely by DFT, which in a few left the potential's cell as it was. Where a further search of such a phase's structure and magnetic order ended lower and lowers the hull, that result counts.", "Through its 3 C, each Nb shares edges with 3 Nb, and corners with 9 Nb (Nb–C–Nb 92 to 179°). That count leaves out Ga and Si.", "The formation energy is relative to bcc Nb, α-Ga, diamond Si and graphite.", "No lower state came from starting with parallel spins."]}, "run_times": {"relaxation_and_ground_state": ["The learned potential PET-MAD, first guess at the structure, which DFT may not use (8 atoms): 15 s on 4 vCPUs (AMD EPYC).", "r²SCAN single point, 5 runs (8 atoms): from 6 s (363 k-points, light settings) to 13 s (1,024 k-points) on 4 vCPUs (AMD EPYC), summing to 44 s.", "r²SCAN relaxation (8 atoms, 432 k-points, 6 steps): 19 s on 4 vCPUs (AMD EPYC).", "r²SCAN relaxation (8 atoms, 1,024 k-points, 4 steps): 10 s on 16 vCPUs (AMD EPYC).", "r²SCAN single point with band energies (8 atoms, 432 k-points, bands at 164 k-points): 17 s on 4 vCPUs (AMD EPYC).", "Together these used 9.0 vCPU-minutes."]}}